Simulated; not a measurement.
{"material": "amorphous SiO₂/largely crystalline HfO₂ with an oxide layer of 75% Al and 25% Lu", "family": "dipole layers between amorphous silica and largely crystalline hafnia", "design": {"dopant": "Al", "codopant": "Lu", "share": 25}, "added_cations_1e14_per_cm2": {"Al": 5.44, "Lu": 1.81}, "method": "Learned potentials made this structure. NEP89 quenched the two films, and PET-MAD relaxed them, and then, with every mass set to 25 u, melted the middle of the stack at 5000 K, held it at 3200 K for 4.5 ps, cooled it to 1400 K in 9 ps and then to 100 K, and relaxed it. r²SCAN at 500 eV (PAW, Γ point, dipole correction) then relaxed it for up to 12 steps, towards 0.12 eV/Å. Atoms tagged 0 stayed where the potentials put them, and those tagged 2 moved as one body. The undoped stacks' and crystalline oxides' values were calculated beforehand in the DFT code, with the same PAW files. A threshold shift is the vacuum step of a blank, which is the same stack with a layer of HfO₂, less this stack's.", "check_against_measurements": "This method missed its check: for six elements, differences between mean shifts were 0.32 V off, where 0.25 was allowed and predicting no change gives 0.44. That supports a large change's direction, and not its size. The other quantities are unchecked. Measured with Al alone, in other stacks: +40 mV for each 10¹⁴/cm² (Suarez-Segovia et al., IEEE Electron Device Letters), and +0.12 V for 0.56 nm of its oxide (Zheng et al., IEEE Transactions on Electron Devices, 2022). No measured shift was compared for Lu.", "limits": "There is no silicon channel, gate metal or fixed charge, and the layer was put at the interface by hand. The potentials have no explicit long-range electrostatics. PET-MAD's energies favour large dipoles more than r²SCAN's do, so it probably exaggerates differences between layers. The slab's free faces can set its gap. The melt's height is fixed by an assumed volume for each oxide, which the added thickness mostly repeats.", "note": "This is one small glass. Its step scatters from glass to glass by 0.6 to 1.2 V, depending on the layer, so only the mean of many is a prediction. A state's shares are as the DFT code divides it among the atoms, and another division would give other shares.", "zero_of_the_shifts": "The blank only adds HfO₂ to HfO₂, which should shift nothing, yet its vacuum step lies 0.26 ± 0.05 V from that of the stack with no layer, for an unknown cause. So the zero of these shifts is unsure by about that much, and those from the blank were mostly more negative than the measured ones. This layer's mean shift is negative from the blank and positive from the stack with no layer, so the calculation doesn't show which way it moves a threshold.", "threshold_shift_of_all_cells_V": {"mean": -0.041, "standard_error": 0.077, "cells": 127, "mean_from_the_stack_with_no_layer": 0.223}, "r2SCAN": {"vacuum_step_hafnia_less_silica_eV": -2.251, "slab_gap_eV": 3.731, "highest_filled_state_shares": {"O": 0.95, "Si": 0.03, "Hf": 0.0, "Al": 0.02, "Lu": 0.01}, "lowest_empty_state_shares": {"O": 0.38, "Si": 0.0, "Hf": 0.61, "Al": 0.0, "Lu": 0.0}, "threshold_shift_V": 0.868, "largest_force_left_eV_per_angstrom": 0.112, "dopants": {"Al": {"effective_coordination_number": 3.89, "oxygen_bond_angstrom": 1.757, "share_of_its_oxygens_on_Si": 0.59, "share_of_its_oxygens_on_Hf": 0.5}, "Lu": {"effective_coordination_number": 4.73, "oxygen_bond_angstrom": 2.168, "share_of_its_oxygens_on_Si": 0.6, "share_of_its_oxygens_on_Hf": 0.5}}, "Si_O_Si_bridges": 38, "oxygens_on_one_Si": 20, "O_O_bonds": 0}, "structure_from_the_learned_potentials": {"cell_angstrom": [10.5, 10.5, 29.0], "elements": "O O O O O O O O Si O Si O O O Si O Si O O Si O Si O O Si Si Si O O O Si O O O Si O Si O O O Si O O O O O O O O Si Si Si Si O Si O O O O Si O O Si O Si O Si O O O Si Si Hf O O Hf Hf O O O O Hf O O O O O Hf O Hf O O O O Hf O O Hf O Hf O Hf O O O O O O Hf O O O O Hf Hf Hf O Hf O O Hf O O O Hf O Hf O O O Hf Hf O O Hf O Hf O O O Hf O Hf O Al O O O Al O Al Lu O O Al O O O O Lu O Al Al O", "tags": "00101010110110110010100000011110010101010110100010100010111100111010101121212222121221211112112121121212221122221211212211212212212211211112121111111111111111111111", "positions_angstrom": [[5.346, 7.885, 5.706], [6.791, 5.822, 6.106], [5.894, 0.444, 10.136], [0.037, 2.566, 6.921], [8.131, 6.218, 12.113], [3.437, 4.273, 8.34], [7.655, 3.864, 12.369], [1.665, 0.792, 5.953], [5.503, 10.352, 16.449], [7.952, 1.961, 10.629], [1.586, 2.216, 6.715], [7.167, 4.915, 9.991], [1.932, 8.937, 11.51], [2.336, 8.826, 7.452], [7.444, 0.68, 9.738], [1.734, 3.363, 10.207], [7.77, 0.373, 6.554], [4.191, 5.452, 6.082], [5.504, 5.369, 11.946], [1.474, 7.513, 7.928], [5.801, 2.073, 12.152], [8.383, 5.905, 6.376], [7.542, 0.557, 8.15], [5.347, 9.317, 7.902], [9.937, 8.491, 6.165], [5.214, 8.133, 9.016], [2.143, 9.734, 6.091], [1.473, 1.391, 11.968], [7.506, 8.907, 12.373], [3.955, 8.274, 9.973], [4.423, 7.032, 14.78], [5.153, 6.782, 8.101], [8.458, 3.424, 8.241], [3.078, 3.647, 12.443], [2.932, 2.97, 9.155], [3.978, 0.316, 11.975], [5.375, 6.476, 6.504], [4.114, 5.549, 14.192], [8.534, 5.994, 8.001], [5.24, 8.036, 13.889], [9.028, 3.075, 6.743], [6.574, 3.233, 15.079], [9.728, 5.11, 10.164], [8.937, 9.77, 6.255], [9.133, 7.707, 10.426], [9.098, 7.178, 5.629], [3.725, 9.862, 5.65], [1.899, 6.135, 7.148], [8.413, 10.033, 10.285], [8.52, 4.809, 9.111], [7.842, 8.619, 10.809], [2.922, 4.879, 6.91], [5.168, 9.394, 6.273], [10.449, 7.977, 7.62], [0.225, 3.994, 14.267], [0.84, 8.941, 5.386], [6.56, 8.11, 9.945], [9.308, 0.156, 15.088], [1.569, 10.202, 13.96], [1.755, 3.027, 11.798], [6.382, 10.398, 5.84], [2.355, 1.893, 8.102], [2.613, 7.714, 10.732], [4.09, 2.286, 10.058], [7.389, 2.328, 12.128], [8.192, 1.866, 6.046], [4.865, 1.273, 11.083], [2.261, 3.598, 6.118], [1.634, 7.238, 9.5], [8.988, 4.465, 5.891], [9.574, 6.369, 11.195], [7.008, 5.118, 11.598], [3.868, 2.334, 23.188], [1.226, 0.623, 19.837], [2.579, 4.087, 23.558], [1.68, 9.337, 15.792], [1.202, 4.086, 22.089], [0.08, 9.337, 21.792], [7.86, 5.83, 21.598], [7.854, 9.331, 21.597], [3.987, 0.102, 15.914], [3.864, 9.334, 23.189], [3.171, 7.846, 15.501], [5.333, 5.835, 21.791], [5.019, 7.584, 23.61], [5.722, 4.162, 17.688], [2.606, 9.335, 21.606], [9.828, 6.294, 19.437], [6.628, 7.62, 19.925], [5.099, 4.281, 15.747], [1.198, 4.246, 19.979], [7.824, 7.583, 23.55], [6.424, 0.638, 19.817], [9.011, 2.13, 16.84], [1.202, 7.587, 22.09], [2.484, 8.863, 17.886], [2.574, 0.585, 23.56], [7.461, 9.328, 19.471], [3.751, 3.767, 19.573], [3.87, 5.834, 23.186], [9.454, 8.295, 19.461], [6.453, 4.086, 22.083], [4.481, 6.625, 19.152], [10.265, 7.587, 23.614], [5.02, 4.085, 23.611], [2.576, 7.587, 23.562], [0.141, 5.869, 17.784], [3.662, 3.035, 15.9], [9.113, 9.334, 23.181], [2.61, 5.838, 21.605], [0.082, 2.337, 21.792], [5.329, 9.337, 21.793], [6.455, 3.857, 20.016], [9.115, 2.336, 23.182], [7.678, 1.659, 15.497], [2.118, 2.456, 19.412], [5.016, 0.586, 23.613], [3.986, 7.63, 17.487], [7.823, 0.587, 23.546], [10.263, 0.586, 23.61], [9.037, 9.074, 16.151], [0.151, 6.547, 12.336], [7.826, 4.088, 23.559], [1.322, 7.3, 19.917], [6.446, 0.586, 22.081], [7.857, 2.344, 21.598], [0.9, 9.206, 19.142], [0.085, 5.838, 21.797], [10.267, 4.084, 23.612], [8.14, 5.834, 18.575], [1.2, 0.586, 22.088], [9.114, 5.834, 23.184], [9.31, 4.672, 14.505], [3.662, 1.604, 18.345], [6.449, 7.586, 22.08], [7.938, 9.697, 17.646], [6.34, 5.603, 19.142], [0.297, 2.458, 14.868], [1.569, 0.854, 16.536], [2.608, 2.332, 21.606], [2.81, 5.541, 19.558], [5.33, 2.337, 21.793], [5.524, 2.366, 18.907], [6.091, 1.29, 17.076], [6.783, 8.795, 13.926], [0.181, 8.066, 15.305], [7.953, 7.891, 14.915], [8.191, 1.581, 13.348], [0.232, 2.037, 16.594], [5.394, 9.088, 17.467], [3.853, 5.214, 12.407], [9.517, 6.662, 14.059], [1.221, 3.187, 17.59], [2.738, 5.774, 17.533], [1.317, 4.93, 16.891], [1.27, 4.866, 15.148], [0.455, 3.568, 12.678], [6.566, 10.219, 15.165], [2.974, 6.477, 11.673], [10.324, 1.023, 13.382], [0.15, 9.487, 17.359], [2.385, 10.352, 12.344], [3.201, 1.528, 16.58], [5.189, 6.481, 16.17]]}, "structure_after_r2SCAN": {"cell_angstrom": [10.5, 10.5, 29.0], "elements": "O O O O O O O O Si O Si O O O Si O Si O O Si O Si O O Si Si Si O O O Si O O O Si O Si O O O Si O O O O O O O O Si Si Si Si O Si O O O O Si O O Si O Si O Si O O O Si Si Hf O O Hf Hf O O O O Hf O O O O O Hf O Hf O O O O Hf O O Hf O Hf O Hf O O O O O O Hf O O O O Hf Hf Hf O Hf O O Hf O O O Hf O Hf O O O Hf Hf O O Hf O Hf O O O Hf O Hf O Al O O O Al O Al Lu O O Al O O O O Lu O Al Al O", "tags": "00101010110110110010100000011110010101010110100010100010111100111010101121212222121221211112112121121212221122221211212211212212212211211112121111111111111111111111", "positions_angstrom": [[5.346, 7.885, 5.706], [6.791, 5.822, 6.106], [5.873, 0.407, 10.142], [0.037, 2.566, 6.921], [8.074, 6.19, 12.099], [3.437, 4.273, 8.34], [7.59, 3.84, 12.363], [1.665, 0.792, 5.953], [5.374, 10.12, 16.39], [7.894, 1.972, 10.61], [1.586, 2.216, 6.715], [7.15, 4.898, 9.97], [1.907, 8.894, 11.462], [2.336, 8.826, 7.452], [7.416, 0.675, 9.731], [1.7, 3.312, 10.178], [7.77, 0.373, 6.554], [4.191, 5.452, 6.082], [5.447, 5.316, 11.906], [1.474, 7.513, 7.928], [5.733, 2.056, 12.142], [8.383, 5.905, 6.376], [7.542, 0.557, 8.15], [5.347, 9.317, 7.902], [9.937, 8.491, 6.165], [5.214, 8.133, 9.016], [2.143, 9.734, 6.091], [1.41, 1.31, 11.952], [7.454, 8.873, 12.379], [3.97, 8.229, 9.999], [4.32, 6.84, 14.752], [5.153, 6.782, 8.101], [8.458, 3.424, 8.241], [3.02, 3.548, 12.404], [2.932, 2.97, 9.155], [3.934, 0.282, 11.954], [5.375, 6.476, 6.504], [4.01, 5.374, 14.131], [8.534, 5.994, 8.001], [5.149, 7.833, 13.86], [9.028, 3.075, 6.743], [6.391, 3.023, 15.002], [9.71, 5.12, 10.173], [8.937, 9.77, 6.255], [9.142, 7.733, 10.477], [9.098, 7.178, 5.629], [3.725, 9.862, 5.65], [1.899, 6.135, 7.148], [8.395, 10.056, 10.338], [8.52, 4.809, 9.111], [7.823, 8.621, 10.816], [2.922, 4.879, 6.91], [5.168, 9.394, 6.273], [10.449, 7.977, 7.62], [0.118, 3.776, 14.156], [0.84, 8.941, 5.386], [6.573, 8.11, 9.925], [9.178, -0.049, 14.973], [1.484, 10.035, 13.898], [1.69, 2.942, 11.757], [6.382, 10.398, 5.84], [2.355, 1.893, 8.102], [2.609, 7.665, 10.716], [4.088, 2.272, 10.043], [7.317, 2.31, 12.104], [8.192, 1.866, 6.046], [4.826, 1.239, 11.066], [2.261, 3.598, 6.118], [1.631, 7.204, 9.492], [8.988, 4.465, 5.891], [9.54, 6.365, 11.21], [6.957, 5.086, 11.568], [3.615, 2.026, 23.057], [0.998, 0.343, 19.727], [2.326, 3.779, 23.427], [1.562, 9.137, 15.708], [0.95, 3.778, 21.957], [-0.172, 9.028, 21.661], [7.607, 5.521, 21.467], [7.602, 9.023, 21.466], [3.859, -0.144, 15.838], [3.612, 9.026, 23.058], [3.058, 7.643, 15.451], [5.081, 5.527, 21.659], [4.766, 7.276, 23.478], [5.487, 3.884, 17.586], [2.354, 9.026, 21.475], [9.624, 5.984, 19.289], [6.412, 7.318, 19.785], [4.906, 4.052, 15.638], [0.941, 3.956, 19.848], [7.572, 7.275, 23.419], [6.172, 0.336, 19.722], [8.878, 1.934, 16.706], [0.949, 7.279, 21.959], [2.315, 8.613, 17.836], [2.321, 0.276, 23.429], [7.211, 9.042, 19.325], [3.495, 3.482, 19.468], [3.618, 5.526, 23.055], [9.24, 7.985, 19.317], [6.201, 3.778, 21.952], [4.259, 6.321, 19.078], [10.012, 7.279, 23.482], [4.768, 3.777, 23.48], [2.324, 7.279, 23.43], [-0.034, 5.62, 17.639], [3.492, 2.793, 15.793], [8.86, 9.026, 23.05], [2.357, 5.53, 21.474], [-0.17, 2.029, 21.661], [5.076, 9.029, 21.662], [6.229, 3.573, 19.897], [8.862, 2.027, 23.051], [7.528, 1.471, 15.393], [1.882, 2.178, 19.264], [4.764, 0.278, 23.482], [3.823, 7.402, 17.451], [7.57, 0.279, 23.415], [10.01, 0.277, 23.479], [8.909, 8.897, 16.073], [0.092, 6.483, 12.377], [7.573, 3.78, 23.428], [1.101, 6.992, 19.799], [6.193, 0.278, 21.95], [7.604, 2.035, 21.467], [0.701, 8.927, 19.047], [-0.167, 5.529, 21.666], [10.015, 3.776, 23.481], [7.941, 5.508, 18.434], [0.947, 0.278, 21.957], [8.862, 5.525, 23.053], [9.198, 4.411, 14.479], [3.458, 1.331, 18.236], [6.196, 7.278, 21.949], [7.804, 9.52, 17.56], [6.137, 5.303, 18.994], [0.208, 2.22, 14.699], [1.421, 0.634, 16.439], [2.356, 2.024, 21.475], [2.568, 5.265, 19.428], [5.078, 2.029, 21.662], [5.305, 2.091, 18.803], [5.927, 1.068, 17.006], [6.69, 8.591, 13.885], [0.065, 7.884, 15.247], [7.832, 7.667, 14.88], [8.093, 1.499, 13.299], [0.089, 1.815, 16.427], [5.265, 8.863, 17.426], [3.791, 5.115, 12.335], [9.424, 6.425, 14.077], [1.058, 2.972, 17.433], [2.56, 5.549, 17.411], [1.159, 4.705, 16.747], [1.16, 4.673, 15.015], [0.372, 3.517, 12.56], [6.445, 10.001, 15.112], [2.927, 6.422, 11.665], [10.181, 0.748, 13.236], [-0.0, 9.302, 17.284], [2.35, 10.291, 12.318], [3.053, 1.286, 16.466], [5.057, 6.266, 16.149]]}, "run_times": ["melt and quench of 2 cells with the learned potential PET-MAD, 64 runs (164 atoms): 2,126 to 6,002 s each on 4 vCPUs (AMD EPYC, Intel Xeon).", "r²SCAN relaxation, 128 runs (164 atoms): 113 to 1,000 s each on 16 vCPUs (AMD EPYC, Intel Xeon).", "HSE06 single point, 4 runs (164 atoms): 379 to 558 s each on 16 vCPUs (AMD EPYC)."]}